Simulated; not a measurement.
{"material": "amorphous SiO₂/largely crystalline HfO₂ with an oxide layer of 75% Al and 25% B", "family": "dipole layers between amorphous silica and largely crystalline hafnia", "design": {"dopant": "Al", "codopant": "B", "share": 25}, "added_cations_1e14_per_cm2": {"Al": 5.44, "B": 1.81}, "method": "Learned potentials made this structure. NEP89 quenched the two films, and PET-MAD relaxed them, and then, with every mass set to 25 u, melted the middle of the stack at 5000 K, held it at 3200 K for 4.5 ps, cooled it to 1400 K in 9 ps and then to 100 K, and relaxed it. r²SCAN at 500 eV (PAW, Γ point, dipole correction) then relaxed it for up to 12 steps, towards 0.12 eV/Å. Atoms tagged 0 stayed where the potentials put them, and those tagged 2 moved as one body. The undoped stacks' and crystalline oxides' values were calculated beforehand in the DFT code, with the same PAW files. A threshold shift is the vacuum step of a blank, which is the same stack with a layer of HfO₂, less this stack's.", "check_against_measurements": "This method missed its check: for six elements, differences between mean shifts were 0.32 V off, where 0.25 was allowed and predicting no change gives 0.44. That supports a large change's direction, and not its size. The other quantities are unchecked. Measured with Al alone, in other stacks: +40 mV for each 10¹⁴/cm² (Suarez-Segovia et al., IEEE Electron Device Letters), and +0.12 V for 0.56 nm of its oxide (Zheng et al., IEEE Transactions on Electron Devices, 2022). No measured shift was compared for B.", "limits": "There is no silicon channel, gate metal or fixed charge, and the layer was put at the interface by hand. The potentials have no explicit long-range electrostatics. PET-MAD's energies favour large dipoles more than r²SCAN's do, so it probably exaggerates differences between layers. The slab's free faces can set its gap. The melt's height is fixed by an assumed volume for each oxide, which the added thickness mostly repeats.", "note": "This is one small glass. Its step scatters from glass to glass by 0.6 to 1.2 V, depending on the layer, so only the mean of many is a prediction. A state's shares are as the DFT code divides it among the atoms, and another division would give other shares.", "zero_of_the_shifts": "The blank only adds HfO₂ to HfO₂, which should shift nothing, yet its vacuum step lies 0.26 ± 0.05 V from that of the stack with no layer, for an unknown cause. So the zero of these shifts is unsure by about that much, and those from the blank were mostly more negative than the measured ones.", "threshold_shift_of_all_cells_V": {"mean": 0.13, "standard_error": 0.077, "cells": 128, "mean_from_the_stack_with_no_layer": 0.394}, "r2SCAN": {"vacuum_step_hafnia_less_silica_eV": -2.404, "slab_gap_eV": 3.882, "highest_filled_state_shares": {"Si": 0.02, "O": 0.95, "Hf": 0.0, "B": 0.01, "Al": 0.01}, "lowest_empty_state_shares": {"Si": 0.0, "O": 0.39, "Hf": 0.59, "B": 0.0, "Al": 0.01}, "threshold_shift_V": 1.443, "largest_force_left_eV_per_angstrom": 0.122, "dopants": {"Al": {"effective_coordination_number": 4.02, "oxygen_bond_angstrom": 1.778, "share_of_its_oxygens_on_Si": 0.36, "share_of_its_oxygens_on_Hf": 0.64}, "B": {"effective_coordination_number": 2.98, "oxygen_bond_angstrom": 1.366, "share_of_its_oxygens_on_Si": 0.33, "share_of_its_oxygens_on_Hf": 0.33}}, "Si_O_Si_bridges": 42, "oxygens_on_one_Si": 12, "O_O_bonds": 0}, "structure_from_the_learned_potentials": {"cell_angstrom": [10.5, 10.5, 28.0], "elements": "Si O Si O O Si Si O Si O O O O Si O Si O O O O Si O Si O O Si Si Si O O O O Si O O Si O O O Si O O O Si O Si O O O O O O O Si Si O O O O O O O Si Si Si O Si O O Si O O Hf Hf Hf Hf Hf O O O Hf Hf O Hf Hf O O O O O O Hf O O O O O O Hf Hf O Hf O O O O O O Hf O O O Hf O Hf O Hf Hf O O O O O Hf O Hf O O O O O Hf Hf O Hf Hf O O O O O O O O O B O B O O Al O Al O O O Al O Al O Al O O Al", "tags": "11110010100100000000010111100001010100101010001010110011000111111111001122212222211122112112121211111212111212122212112122121212122112212111212211111111111111111111", "positions_angstrom": [[7.905, 5.201, 8.514], [6.936, 2.767, 11.348], [3.129, 0.922, 10.542], [10.422, 2.177, 14.783], [0.617, 8.298, 5.499], [5.634, 7.336, 8.179], [7.361, 4.342, 11.472], [6.863, 6.361, 8.629], [0.91, 0.892, 14.771], [8.092, 10.269, 7.575], [0.619, 5.64, 5.634], [5.068, 7.99, 9.519], [3.835, 1.949, 5.008], [0.667, 4.243, 6.464], [4.625, 6.351, 7.353], [8.202, 0.136, 5.98], [4.425, 3.103, 7.25], [7.179, 9.641, 5.168], [0.771, 4.534, 8.063], [8.822, 2.155, 8.209], [4.677, 1.736, 8.088], [6.045, 5.063, 12.057], [8.435, 2.931, 6.842], [2.548, 8.635, 9.288], [8.597, 4.786, 12.488], [0.205, 7.611, 10.988], [6.086, 0.103, 13.769], [1.352, 7.004, 6.094], [7.817, 1.752, 5.858], [5.42, 7.312, 5.007], [9.778, 3.491, 6.142], [9.338, 7.249, 11.739], [3.579, 0.453, 5.651], [6.648, 0.264, 12.253], [2.006, 3.444, 6.032], [3.803, 8.564, 10.319], [9.753, 10.49, 5.5], [1.272, 7.04, 7.728], [1.368, 7.914, 12.061], [5.799, 8.831, 5.573], [4.021, 10.088, 10.821], [2.869, 7.014, 5.546], [5.715, 9.06, 13.996], [7.788, 0.97, 8.623], [6.238, 1.427, 8.412], [0.658, 9.84, 5.996], [7.979, 4.595, 9.991], [2.009, 0.063, 5.442], [9.278, 6.0, 8.154], [0.725, 9.852, 7.605], [8.092, 0.654, 10.172], [8.788, 1.71, 12.681], [3.978, 0.544, 7.229], [3.627, 3.347, 5.854], [3.561, 1.98, 13.431], [1.696, 0.49, 9.87], [5.976, 8.555, 7.166], [4.214, 4.76, 5.255], [7.401, 4.099, 7.365], [0.62, 6.278, 10.127], [2.701, 6.621, 13.547], [3.91, 1.876, 9.499], [9.062, 6.274, 13.031], [0.346, 5.997, 8.579], [7.658, 1.332, 11.587], [6.709, 3.47, 14.321], [1.239, 9.602, 9.135], [1.538, 4.791, 15.649], [4.566, 9.791, 5.09], [4.319, 6.324, 5.75], [4.735, 0.979, 13.881], [0.039, 8.866, 9.96], [6.787, 4.369, 21.461], [9.374, 2.616, 22.56], [4.124, 9.618, 22.552], [2.359, 4.464, 17.694], [9.376, 9.616, 22.557], [8.227, 0.869, 22.985], [5.378, 6.117, 20.977], [2.656, 6.118, 21.172], [1.54, 4.369, 21.464], [5.117, 6.005, 18.835], [4.005, 0.866, 19.083], [10.239, 2.427, 18.843], [9.373, 6.115, 22.559], [5.418, 4.372, 22.936], [9.606, 9.016, 16.947], [1.168, 4.217, 19.364], [0.168, 7.871, 22.926], [3.9, 4.43, 19.157], [10.368, 6.149, 13.956], [1.54, 7.869, 21.456], [1.234, 0.836, 19.134], [8.226, 4.369, 22.988], [4.117, 7.84, 19.026], [0.167, 4.364, 22.934], [7.909, 7.034, 13.846], [3.518, 9.647, 17.327], [2.57, 7.77, 17.627], [2.599, 0.973, 17.601], [3.531, 2.713, 17.361], [6.789, 7.864, 21.458], [6.412, 2.445, 17.442], [2.653, 2.621, 21.176], [6.451, 0.937, 19.43], [5.994, 5.205, 16.965], [6.57, 7.752, 19.176], [0.129, 2.611, 20.978], [5.062, 2.674, 18.889], [7.908, 6.115, 21.166], [9.131, 4.122, 18.955], [5.374, 2.627, 20.976], [6.79, 0.869, 21.458], [2.653, 9.62, 21.164], [10.323, 9.562, 18.923], [5.416, 0.87, 22.925], [8.233, 2.332, 14.474], [5.15, 9.647, 18.831], [8.227, 7.862, 22.985], [9.102, 0.632, 19.104], [7.903, 2.62, 21.171], [2.977, 7.872, 22.983], [9.0, 4.072, 15.742], [4.124, 2.62, 22.562], [9.243, 7.9, 19.23], [1.538, 0.868, 21.458], [1.122, 0.194, 16.326], [2.977, 0.867, 22.984], [5.473, 5.955, 14.663], [0.126, 9.62, 20.972], [5.418, 7.869, 22.929], [7.773, 4.056, 17.397], [7.856, 8.015, 17.612], [2.976, 4.372, 22.993], [4.125, 6.119, 22.562], [10.039, 5.957, 18.968], [5.376, 9.614, 20.969], [6.837, 9.864, 17.57], [8.508, 6.1, 17.56], [6.489, 4.388, 19.299], [0.133, 6.114, 20.979], [0.932, 2.852, 17.222], [0.167, 0.864, 22.932], [7.9, 9.616, 21.176], [1.099, 6.199, 17.835], [5.906, 6.101, 15.962], [3.651, 7.583, 11.6], [2.579, 7.344, 12.424], [1.441, 8.338, 19.193], [1.477, 7.822, 15.769], [5.442, 4.423, 13.58], [6.417, 7.388, 16.162], [0.207, 3.644, 15.738], [2.348, 1.514, 14.456], [3.965, 3.51, 13.622], [8.783, 2.151, 17.325], [1.426, 6.308, 14.683], [2.964, 1.697, 11.942], [6.37, 7.546, 14.279], [7.212, 0.668, 14.822], [7.551, 1.009, 18.01], [0.243, 10.06, 14.169], [3.618, 6.101, 17.262], [0.324, 9.132, 15.657]]}, "structure_after_r2SCAN": {"cell_angstrom": [10.5, 10.5, 28.0], "elements": "Si O Si O O Si Si O Si O O O O Si O Si O O O O Si O Si O O Si Si Si O O O O Si O O Si O O O Si O O O Si O Si O O O O O O O Si Si O O O O O O O Si Si Si O Si O O Si O O Hf Hf Hf Hf Hf O O O Hf Hf O Hf Hf O O O O O O Hf O O O O O O Hf Hf O Hf O O O O O O Hf O O O Hf O Hf O Hf Hf O O O O O Hf O Hf O O O O O Hf Hf O Hf Hf O O O O O O O O O B O B O O Al O Al O O O Al O Al O Al O O Al", "tags": "11110010100100000000010111100001010100101010001010110011000111111111001122212222211122112112121211111212111212122212112122121212122112212111212211111111111111111111", "positions_angstrom": [[7.876, 5.176, 8.528], [6.942, 2.588, 11.426], [3.081, 0.883, 10.518], [10.388, 1.949, 14.582], [0.617, 8.298, 5.499], [5.634, 7.336, 8.179], [7.326, 4.17, 11.467], [6.863, 6.361, 8.629], [0.801, 0.619, 14.648], [8.092, 10.269, 7.575], [0.619, 5.64, 5.634], [5.054, 7.981, 9.518], [3.835, 1.949, 5.008], [0.667, 4.243, 6.464], [4.625, 6.351, 7.353], [8.202, 0.136, 5.98], [4.425, 3.103, 7.25], [7.179, 9.641, 5.168], [0.771, 4.534, 8.063], [8.822, 2.155, 8.209], [4.677, 1.736, 8.088], [6.016, 4.799, 12.167], [8.435, 2.931, 6.842], [2.519, 8.614, 9.274], [8.583, 4.658, 12.413], [0.162, 7.578, 10.993], [5.973, -0.218, 13.572], [1.352, 7.004, 6.094], [7.817, 1.752, 5.858], [5.42, 7.312, 5.007], [9.778, 3.491, 6.142], [9.286, 7.183, 11.737], [3.579, 0.453, 5.651], [6.573, 0.042, 12.094], [2.006, 3.444, 6.032], [3.77, 8.531, 10.3], [9.753, 10.49, 5.5], [1.272, 7.04, 7.728], [1.32, 7.877, 12.075], [5.799, 8.831, 5.573], [3.967, 10.051, 10.822], [2.869, 7.014, 5.546], [5.583, 8.741, 13.697], [7.788, 0.97, 8.623], [6.238, 1.427, 8.412], [0.658, 9.84, 5.996], [7.823, 4.476, 9.97], [2.009, 0.063, 5.442], [9.267, 5.967, 8.237], [0.725, 9.852, 7.605], [8.133, 0.581, 10.14], [8.723, 1.409, 12.729], [3.978, 0.544, 7.229], [3.627, 3.347, 5.854], [3.482, 1.711, 13.43], [1.652, 0.468, 9.851], [5.976, 8.555, 7.166], [4.214, 4.76, 5.255], [7.401, 4.099, 7.365], [0.624, 6.261, 10.139], [2.64, 6.441, 13.438], [3.903, 1.846, 9.513], [8.993, 6.144, 12.974], [0.352, 5.99, 8.585], [7.641, 1.13, 11.576], [6.721, 3.318, 14.684], [1.205, 9.573, 9.129], [1.487, 4.581, 15.475], [4.566, 9.791, 5.09], [4.319, 6.324, 5.75], [4.618, 0.631, 13.728], [0.007, 8.834, 9.967], [6.426, 4.152, 21.252], [9.014, 2.399, 22.351], [3.763, 9.401, 22.343], [2.112, 4.272, 17.554], [9.016, 9.398, 22.348], [7.867, 0.652, 22.776], [5.017, 5.9, 20.768], [2.296, 5.901, 20.963], [1.18, 4.152, 21.255], [4.833, 5.804, 18.664], [3.713, 0.671, 18.906], [9.957, 2.224, 18.582], [9.013, 5.898, 22.35], [5.057, 4.154, 22.727], [9.325, 8.764, 16.714], [0.787, 3.987, 19.156], [-0.193, 7.654, 22.717], [3.574, 4.242, 19.008], [10.294, 6.017, 13.891], [1.18, 7.652, 21.247], [0.934, 0.633, 18.945], [7.866, 4.152, 22.779], [3.814, 7.648, 18.888], [-0.194, 4.147, 22.724], [7.814, 6.807, 13.846], [3.282, 9.45, 17.145], [2.314, 7.595, 17.478], [2.353, 0.785, 17.425], [3.303, 2.528, 17.196], [6.429, 7.647, 21.248], [6.193, 2.264, 17.303], [2.293, 2.404, 20.967], [6.16, 0.704, 19.206], [5.69, 5.021, 16.806], [6.271, 7.535, 18.972], [-0.232, 2.394, 20.769], [4.802, 2.498, 18.697], [7.547, 5.898, 20.957], [8.772, 3.819, 18.559], [5.014, 2.41, 20.767], [6.43, 0.652, 21.249], [2.293, 9.402, 20.955], [10.009, 9.359, 18.702], [5.056, 0.653, 22.716], [8.192, 1.952, 14.556], [4.863, 9.446, 18.623], [7.867, 7.644, 22.776], [8.799, 0.49, 18.807], [7.542, 2.403, 20.962], [2.616, 7.655, 22.774], [9.026, 3.907, 15.567], [3.764, 2.403, 22.353], [8.95, 7.669, 18.996], [1.177, 0.651, 21.249], [0.85, -0.078, 16.213], [2.616, 0.65, 22.774], [5.258, 5.718, 14.517], [-0.235, 9.403, 20.763], [5.057, 7.652, 22.72], [7.494, 3.865, 16.878], [7.568, 7.803, 17.393], [2.616, 4.155, 22.784], [3.765, 5.902, 22.353], [9.692, 5.682, 18.723], [5.016, 9.397, 20.76], [6.554, 9.638, 17.364], [8.185, 5.877, 17.299], [6.138, 4.193, 19.146], [-0.228, 5.897, 20.77], [0.737, 2.616, 17.024], [-0.193, 0.647, 22.723], [7.539, 9.399, 20.966], [0.801, 5.991, 17.682], [5.581, 5.939, 15.827], [3.594, 7.516, 11.553], [2.528, 7.251, 12.369], [1.126, 8.192, 18.975], [1.303, 7.632, 15.622], [5.451, 4.099, 13.671], [6.074, 7.22, 15.997], [0.175, 3.432, 15.493], [2.299, 1.189, 14.49], [3.987, 3.189, 13.735], [8.492, 1.772, 16.761], [1.363, 6.131, 14.56], [2.84, 1.609, 11.945], [6.2, 7.241, 14.078], [7.041, 0.341, 14.681], [7.256, 0.794, 17.732], [0.111, 9.826, 13.995], [3.345, 5.919, 17.1], [0.079, 8.872, 15.468]]}, "run_times": ["melt and quench of 2 cells with the learned potential PET-MAD, 64 runs (164 atoms): 2,180 to 7,327 s each on 4 vCPUs (AMD EPYC, Intel Xeon).", "r²SCAN relaxation, 128 runs (164 atoms): 112 to 1,046 s each on 16 vCPUs (AMD EPYC, Intel Xeon).", "HSE06 single point, 4 runs (164 atoms): 366 to 703 s each on 16 vCPUs (AMD EPYC)."]}